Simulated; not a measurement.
{"subject": "Segregation of B to the coincidence interface of Mo(110) with N-terminated wurtzite AlN(000-1)", "series": ["Guests at the coincidence interface of Mo(110) with N-terminated wurtzite AlN(000-1), in which the guest changes", "B at the interfaces of Mo (bcc), in which the other material or the faces that meet changes"], "method": "Plane-wave PAW r²SCAN, at a cutoff of 510 eV, with no spin–orbit coupling, zero-point energy or entropy. The periodic cell has 152 sites and one guest for every 0.84 nm² of the interface, 8.2 Å from its images. Its size is fixed, and its second interface, whose atoms are held, is 13.3 Å away across the Mo. The learned potential PET-MAD proposed forms at the interface from 72 starts. r²SCAN relaxed 9 of those forms, mostly the likeliest to be lowest. The perfect crystal, in a cell of 128 sites, was searched likewise. The starts had the guest both on sites and in holes, and an atom that it replaces goes to the perfect crystal. A guest beside a vacancy wasn't tried, and a large one may lie lower there. Nor was it tried on the sites of the AlN or inside that, where it may lie lower. Relaxations ran to 0.015 eV/Å, looser than the program's default, on 5 k-points with a Gaussian smearing of 0.25 eV. Each energy is a single point on 30 k-points, at a smearing of 0.15 eV, with a search for lower electronic states, extrapolated to no smearing. In those the program solves a few k-points and interpolates to the rest, which isn't its default, and the search's trials take a coarser mesh. The other cells' meshes are about as dense. The other methods are such single points on r²SCAN's lowest structures, scaled to their own volume of Mo: PBEsol (480 eV, lengths × 0.9932) and RPBE (480 eV, lengths × 1.008). Neighbours are an element's atoms up to 1.25 times as far as its nearest. A segregation energy is a form's energy less that of the guest's lowest form in the perfect crystal, so a negative one means that the interface binds it. Whether the guest would dissolve or precipitate isn't tested.", "known_errors": "In our tests on 6 cases at interfaces, twice the area moved the lowest segregation energy by 0.04 eV on average (8% of the mean size, and at most 0.11 eV), and the change in the work of separation by 0.07 eV on average (8% of the mean size, and at most 0.18 eV). Harder searches on other potentials found a form over 0.05 eV lower, in the bulk or at the interface, in none of 20 random cases, and on the faces in 4 of 20. None of those tests had a compound wire or SiO2. ", "lab_check": "Too few measurements could be compared to pass or fail our segregation energies at interfaces. Against the only one, a loosely measured enthalpy at Al's interface with Al₂O₃, r²SCAN bound the guest too weakly, by 57% of the measured size.", "clean_interface": {"method": "r²SCAN", "surface_cells_of_wire_and_partner": [6, 5], "angle_between_their_shortest_lattice_vectors_deg": 19.5, "wire_strain_percent": 0, "partner_principal_strains_percent": [1.4, -0.6], "wire_thickness_A": 13.3, "partner_thickness_A": 10.4, "wire_atoms_in_a_full_layer": 12, "wire_atoms_added_at_the_interface": 0, "wires_outer_layers": [{"atoms": 12, "spacing_from_the_partners_first_layer_A": 2.01}], "pairs_across_the_interface": {"Mo-Al": {"shortest_A": 2.73, "within_3.3_A": {"pairs_per_nm2": 21.4, "mean_A": 2.97}}, "Mo-N": {"shortest_A": 2.14, "within_2.7_A": {"pairs_per_nm2": 21.4, "mean_A": 2.39}}}, "work_of_separation_J_m2": 4.03, "work_of_parting_one_layer_within_the_wire_J_m2": 5.54, "found_by": "learned potentials' searches over translations and the number of the wire's atoms, with the lowest forms relaxed in r²SCAN. The orientation and termination were chosen, and the interface was kept sharp."}, "in_the_perfect_crystal": [{"form": "interstitial", "r²SCAN": {"nearest_site_of_the_clean_cell_A": 1.58, "guest_to_neighbours_A": {"Mo": [1.98, 1.98, 2.2, 2.2, 2.21, 2.21]}, "guest_Voronoi_volume_A3": 9.6, "largest_move_of_the_host_A": 0.41, "guest_Bader_charge_e": -1.09}}, {"form": "in place of Mo", "r²SCAN": {"site_without_the_guest": {"neighbours": "14 Mo at a mean 2.91 Å", "Voronoi_volume_A3": 15.6}, "guest_off_that_site_A": 0.5, "guest_to_neighbours_A": {"Mo": [2.45, 2.45, 2.45, 2.46, 2.62, 3.01, 3.02, 3.03, 3.03]}, "guest_Voronoi_volume_A3": 14.9, "largest_move_of_the_host_A": 0.05, "guest_Bader_charge_e": -0.77, "above_the_lowest_eV": 0.35}}], "at_the_interface": [{"form": "in place of Mo, 1.6 Å from the plane", "such_places_per_nm2": 2.37, "r²SCAN": {"site_without_the_guest": {"neighbours": "2 N at a mean 2.47 Å, 9 Mo at a mean 2.85 Å and 1 Al at a mean 2.73 Å", "Voronoi_volume_A3": 14.8}, "guest_off_that_site_A": 0.91, "guest_to_neighbours_A": {"Mo": [2.17, 2.19, 2.22, 2.27, 2.35, 2.39]}, "guest_Voronoi_volume_A3": 11.9, "largest_move_of_the_host_A": 1.04, "guest_Bader_charge_e": -0.89, "segregation_energy_eV": -1.8}}, {"form": "in place of Mo, 1.6 Å from the plane", "such_places_per_nm2": 2.37, "r²SCAN": {"site_without_the_guest": {"neighbours": "2 N at a mean 2.58 Å, 10 Mo at a mean 2.89 Å and 3 Al at a mean 3.22 Å", "Voronoi_volume_A3": 15.0}, "guest_off_that_site_A": 0.96, "guest_to_neighbours_A": {"Mo": [2.14, 2.16, 2.22, 2.24, 2.32, 2.44]}, "guest_Voronoi_volume_A3": 11.9, "largest_move_of_the_host_A": 1.3, "guest_Bader_charge_e": -0.84, "segregation_energy_eV": -1.67}}, {"form": "in place of Mo, 1.7 Å from the plane (the tightest site)", "such_places_per_nm2": 2.37, "r²SCAN": {"site_without_the_guest": {"neighbours": "2 N at a mean 2.46 Å, 10 Mo at a mean 2.87 Å and 1 Al at a mean 2.76 Å", "Voronoi_volume_A3": 14.7}, "guest_off_that_site_A": 0.94, "guest_to_neighbours_A": {"Mo": [2.12, 2.18, 2.3, 2.3, 2.34]}, "guest_Voronoi_volume_A3": 13.7, "largest_move_of_the_host_A": 0.36, "guest_Bader_charge_e": -0.84, "segregation_energy_eV": -1.62}}, {"form": "in place of Mo, 1.7 Å from the plane", "such_places_per_nm2": 2.37, "r²SCAN": {"site_without_the_guest": {"neighbours": "2 N at a mean 2.50 Å, 10 Mo at a mean 2.88 Å and 2 Al at a mean 3.09 Å", "Voronoi_volume_A3": 14.8}, "guest_off_that_site_A": 0.97, "guest_to_neighbours_A": {"Mo": [2.16, 2.2, 2.27, 2.27, 2.29]}, "guest_Voronoi_volume_A3": 13.5, "largest_move_of_the_host_A": 0.22, "guest_Bader_charge_e": -0.85, "segregation_energy_eV": -1.6}}, {"form": "interstitial, on the plane", "such_places_per_nm2": 2.37, "r²SCAN": {"nearest_site_of_the_clean_cell_A": 0.83, "guest_to_neighbours_A": {"N": [1.44]}, "guest_Voronoi_volume_A3": 10.4, "largest_move_of_the_host_A": 0.64, "guest_Bader_charge_e": 0.14, "segregation_energy_eV": -1.43}}, {"form": "in place of Mo, 0.3 Å from the plane", "such_places_per_nm2": 2.37, "r²SCAN": {"site_without_the_guest": {"neighbours": "1 N at a mean 2.19 Å, 9 Mo at a mean 2.84 Å and 3 Al at a mean 3.22 Å", "Voronoi_volume_A3": 15.1}, "guest_off_that_site_A": 1.16, "guest_to_neighbours_A": {"N": [1.48]}, "guest_Voronoi_volume_A3": 13.7, "largest_move_of_the_host_A": 0.14, "guest_Bader_charge_e": 0.25, "segregation_energy_eV": -0.83}}, {"form": "in place of Mo, 3.2 Å from the plane (the roomiest site)", "such_places_per_nm2": 2.37, "r²SCAN": {"site_without_the_guest": {"neighbours": "14 Mo at a mean 2.90 Å", "Voronoi_volume_A3": 15.6}, "guest_off_that_site_A": 0.54, "guest_to_neighbours_A": {"Mo": [2.34, 2.42, 2.5, 2.54, 2.61, 2.86, 2.87]}, "guest_Voronoi_volume_A3": 14.7, "largest_move_of_the_host_A": 0.14, "guest_Bader_charge_e": -0.79, "segregation_energy_eV": 0.25}}], "lowest_form": {"segregation_energy_eV": {"r²SCAN": -1.8, "PBEsol": -1.66, "RPBE": -1.71}, "agreement": "The methods agree on the sign. In r²SCAN, PBEsol and RPBE the interface binds the guest. They span 0.14 eV, or 8% of the largest."}, "cohesion": {"method": "The cell is parted between its two materials by 13 Å of vacuum, with a dipole correction, and relaxed. The change in the work of separation is the guest's energy on the faces less that in its lowest form at the interface (Rice and Wang's measure), so a positive one strengthens it and a negative one embrittles it. This is ideal brittle parting, with no plasticity, and it matters only as far as the guest gathers there. r²SCAN relaxed 5 of the potential's forms on the faces. The two materials stay joined at the cell's second interface.", "lab_check": "This sort missed its lab check, of the sign of a guest's effect on adhesion. With the guest in the lowest form that counted on either face, r²SCAN (in some cases r²SCAN+rVV10) had the right sign in 12 of 13 cases where it lowers a measured adhesion, and in 6 of 11 where it raises one (3 of 11 before we found values on oxides' faces unsound, and stopped counting them). With the guest kept on the wire's face those were 9 of 13 and 9 of 11. Most of the measurements are loose, and a bare face can be far more reactive than a real one.", "doubts": ["Some of these results are doubtful; see the notes after them."], "with_the_guest_on_the_face_of_the_wire": {"form": "added, 1.2 Å beyond the outermost plane of the face of Mo", "r²SCAN": {"guest_to_neighbours_A": {"Mo": [2.08, 2.08, 2.41, 2.42]}, "largest_move_of_the_host_A": 0.15, "guest_Bader_charge_e": -0.76, "change_in_work_function_eV": 0.25, "segregation_energy_eV": -1.73}, "change_in_work_of_separation_eV_per_guest": {"r²SCAN": 0.07, "PBEsol": 0.05, "RPBE": 0.2}}, "with_the_guest_on_the_face_of_the_other_material": {"form": "added, 0.3 Å beyond the outermost plane of the face of AlN", "r²SCAN": {"guest_to_neighbours_A": {"N": [1.5, 1.51, 1.53]}, "largest_move_of_the_host_A": 0.38, "guest_Bader_charge_e": 2.18, "change_in_work_function_eV": 0.05}}, "notes_on_the_results": {"doubts": ["In r²SCAN, PBEsol and RPBE, on the faces, the cell without the guest is magnetic, and the guest can change its moments."]}}, "structure": {"about": "The lowest form at the interface, relaxed in r²SCAN, in Å, from the guest outwards. The interface is normal to z.", "cell": [[-2.729, 7.718, 0.0], [-10.914, 0.0, 0.0], [-1.044, -0.661, 23.784]], "atoms": "B 0.00 0.00 0.00; Mo -0.91 1.89 0.54; Mo 2.07 0.42 0.57; Mo 0.47 -2.10 0.56; Mo -1.40 -0.88 -1.55; Mo 1.36 -0.96 -1.65; Mo 0.48 1.61 -1.69; N -0.91 -1.42 2.48; Al 0.01 0.20 3.06; N 1.85 0.26 2.66; Mo -2.30 -2.28 0.61; N -0.90 1.79 2.65; Mo -2.35 1.66 -1.72; Mo -3.31 0.41 0.60; Mo 1.53 3.01 0.61; Mo 3.06 -2.23 0.56; Mo -0.44 -3.48 -1.57; Mo -0.48 0.35 -3.87; Mo 3.19 1.67 -1.63; N 1.83 -2.77 2.47; Al 0.02 -2.89 3.18; Al -2.68 -1.31 3.19; Al 2.77 -1.26 3.16; Mo 0.43 -2.22 -3.84; Mo 4.06 -0.92 -1.62; N -3.57 0.24 2.70; Mo 2.27 -3.55 -1.54; Mo 2.26 0.35 -3.88; Mo -4.13 -0.93 -1.58; Al -2.68 1.78 3.21; Al 2.76 1.79 3.19; Al -0.01 3.36 3.15; N 1.80 3.33 2.68; Mo 4.87 0.33 0.55; Mo -3.97 2.94 0.57; Mo -2.29 -2.21 -3.83; Mo -3.17 -3.49 -1.63; N 0.04 0.22 5.02; Mo -1.38 2.93 -3.85; Mo -3.20 0.36 -3.87; Mo 1.36 2.94 -3.88; Mo 4.21 2.87 0.55; N -3.64 -2.83 2.49; N 4.63 -1.29 2.42; Mo 3.16 -2.23 -3.84; N 4.56 1.76 2.55; Mo -5.03 1.64 -1.66; N -3.63 3.29 2.64; N 0.06 -2.85 5.07; Al -0.86 -1.31 5.66; N -2.67 -1.32 5.07; N 2.80 -1.31 5.05; Al 1.84 0.24 5.63; Al -0.86 1.77 5.64; N -2.68 1.78 5.10; N 0.03 3.35 5.06; N 2.78 1.79 5.08; Al -5.37 0.25 3.20; Mo 1.34 -0.93 -6.08; Mo 4.98 0.36 -3.84; Mo 5.01 -3.48 -1.61; Mo -1.39 -0.94 -6.09; Mo 0.43 1.64 -6.09; Mo 4.07 2.94 -3.85; Mo 5.95 -2.18 0.54; Mo -4.12 2.94 -3.87; Al 1.86 -2.84 5.67; Mo -2.30 1.64 -6.08; Al -3.59 0.23 5.67; Al 1.85 3.34 5.64; Al 5.48 -2.85 3.18; Mo -0.48 -3.50 -6.08; Mo 3.16 1.64 -6.08; Al -5.43 3.32 3.15; Al -3.60 -2.85 5.67; Mo 2.24 -3.50 -6.08; Mo 5.90 -2.21 -3.84; Mo 4.07 -0.94 -6.10; Mo -4.12 -0.93 -6.08; Al 4.58 -1.30 5.68; N -5.42 0.24 5.08; Al -3.61 3.33 5.66; N -0.88 -1.30 7.56; Mo -3.22 -3.50 -6.09; N 1.85 0.23 7.54; N -0.86 1.79 7.54; N 5.51 -2.83 5.06; Mo -5.02 1.64 -6.08; N -5.43 3.33 5.05; Al 0.04 0.25 8.16; N 1.86 -2.84 7.55; Mo -0.49 0.34 -8.31; N -3.61 0.22 7.56; N 1.86 3.34 7.54; Mo 4.97 -3.50 -6.08; Mo 2.26 0.34 -8.32; Al 0.06 -2.84 8.15; Mo 0.41 -2.21 -8.34; Al -6.33 1.79 5.67; Al -2.68 -1.31 8.17; Al 2.77 -1.31 8.17; Al -2.68 1.78 8.12; Al 2.77 1.78 8.12; Al 0.06 3.33 8.15; N -3.60 -2.84 7.55; Mo 1.33 2.92 -8.30; Mo -2.31 -2.21 -8.32; Mo -1.39 2.93 -8.30; Mo -3.20 0.35 -8.33; N 4.58 -1.30 7.57; N -3.60 3.34 7.55; Mo 3.15 -2.21 -8.31; Mo 4.07 2.93 -8.29; Mo 4.97 0.34 -8.32; Mo -4.13 2.92 -8.30; Al -5.41 0.25 8.16; N -6.32 1.79 7.56; N 0.05 0.26 10.06; Al 5.51 -2.85 8.15; Al -5.40 3.34 8.16; N 0.09 -2.84 10.04; Mo 5.87 -2.21 -8.33; N -2.67 1.77 10.01; N -2.66 -1.31 10.09; N 2.78 1.77 10.01; N 2.79 -1.31 10.09; N 0.08 3.34 10.04; Mo 1.31 -0.98 -10.48; Mo 0.45 1.61 -10.49; Mo -1.41 -0.90 -10.60; Al -0.85 -1.30 10.69; Mo -2.27 1.69 -10.47; Al 1.85 0.23 10.68; Al -0.88 1.83 10.67; Mo -0.54 -3.51 -10.46; Mo 3.19 1.69 -10.47; Al 1.88 -2.86 10.73; Al -3.61 0.23 10.68; Mo -0.53 4.14 -10.51; Mo -4.14 -0.98 -10.48; Al 1.92 3.31 10.67; Mo 4.05 -0.90 -10.60; N -5.41 0.26 10.06; Al -3.58 -2.86 10.73; Al 4.61 -1.30 10.69; Al -3.54 3.31 10.67; Mo -5.01 1.61 -10.49; N 5.54 -2.84 10.04; N -5.37 3.34 10.04; Mo 4.91 -3.51 -10.46; Al -6.34 1.83 10.67; Mo -5.99 4.14 -10.51"}, "run_times": ["relaxations with the learned potential PET-MAD, which propose the guest's sites, 4 runs (128 to 152 atoms): 59 to 363 s each on 16 vCPUs (AMD EPYC).", "r²SCAN relaxation, 17 runs (128 to 153 atoms): 151 to 1,202 s each on 8 vCPUs (AMD EPYC, Intel Xeon).", "r²SCAN single point, with a search for lower electronic states, in the DFT code, 5 runs (128 to 152 atoms): 33 to 108 s each on one H200.", "PBEsol stresses of the perfect crystal, for its lattice, in the DFT code (1 atoms): 5 s on 16 vCPUs (AMD EPYC).", "PBEsol single point, with a search for lower electronic states, in the DFT code, 3 runs (129 to 152 atoms): 22 to 72 s each on one H200.", "PBEsol single point, with a search for lower electronic states, in the DFT code, 2 runs (128 to 152 atoms): 269 to 292 s each on 16 vCPUs (AMD EPYC).", "RPBE stresses of the perfect crystal, for its lattice, in the DFT code (1 atoms): 4 s on 16 vCPUs (AMD EPYC).", "RPBE single point, with a search for lower electronic states, in the DFT code, 3 runs (129 to 152 atoms): 17 to 85 s each on one H200.", "RPBE single point, with a search for lower electronic states, in the DFT code, 2 runs (128 to 152 atoms): 164 to 816 s each on 16 vCPUs (AMD EPYC, Intel Xeon).", "r²SCAN single point, with a search for lower electronic states, in the DFT code, 7 runs (152 to 153 atoms): 480 to 936 s each on 16 vCPUs (AMD EPYC, Intel Xeon).", "r²SCAN relaxation (152 atoms): 31 s on one H200.", "r²SCAN relaxation, 5 runs (152 to 153 atoms): 987 to 2,407 s each on 16 vCPUs (Intel Xeon).", "r²SCAN relaxation (152 atoms): 50 s on one H100.", "r²SCAN single point, with a search for lower electronic states, in the DFT code, 3 runs (152 to 153 atoms): 83 to 130 s each on one H100.", "PBEsol single point, with a search for lower electronic states, in the DFT code, 3 runs (152 to 153 atoms): 65 to 110 s each on one H100.", "RPBE single point, with a search for lower electronic states, in the DFT code, 3 runs (152 to 153 atoms): 62 to 87 s each on one H100."]}